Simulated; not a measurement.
{"formula": "LaAlO3", "space_group": "R-3c", "property": "a dopant's or impurity's charge states, levels and formation energy", "of": {"defect": "Cu on Al's site"}, "series": ["Guests on Al's site in LaAlO3 (R-3c)", "Cu on Al's site in different crystals"], "results": {"r²SCAN": {"method": {"name": "r²SCAN supercell at one k-point, searched from several starting structures in PBEsol, corrected for its size, and set against HSE06's band edges", "program": "VASP 6.6.1 for the supercells and the alignment of the band edges, and our DFT code for the host's permittivities, gap in HSE06 and competing phases, with our own scripts for the search, the relaxations and the size correction", "known_error": "As it's run here, against 45 measured levels of 3d metals on a site (19 in Si or Ge), this method was 0.21 eV off on average, or 17% of the gap (101% at worst), and mostly too high, where guessing mid-gap is 24% off. Any that it didn't find in the gap (8) count as at its edge. That missed our pass mark, since it often mistook the change from one guest to another. As it's run here, 30 levels of 3d metals were 0.19 eV from measured ones on average, or 22% of their mean depth, and mostly too high. Any that it didn't find in the gap (1) count as at its edge. The tests of the method as it's run here weren't blind: the calculation, and our rules for which values count, were refined after results on those cases had been seen, though nothing was fitted to them. With earlier builds and no larger supercell, a blind test passed our mark on 28 levels of Ti to Cu, nearly all in tetrahedral semiconductors, whose depths were 0.18 eV from measured ones on average (21% of the mean depth), though both in gaps of over 3.5 eV were 0.8 eV too high. Formation energies were checked only for 8 interstitial 3d metals in Si, and were 0.43 eV (16%) from measured ones on average, and mostly too low.", "formation_energies": "They are VASP's, and aren't shifted to our DFT code's, since no repeat in that code gave one. Only one of the host's elements is set by our DFT code's formation energy of the host. VASP's PAW files here are lighter, and on 247 binary compounds such files' formation energies differed from our DFT code's by 2% on average, but by up to 0.6 eV an ion in oxides."}, "values": {"stable_charges": null, "transition_levels": null, "formation_energy_with_fermi_level_at_valence_band_top_eV": null, "formation_energy_with_fermi_level_in_mid_gap_eV": null}}, "HSE06": {"method": {"name": "HSE06 supercell at one k-point, with the atoms relaxed from where r²SCAN left them after a search in PBEsol, and also from where the other hybrid did, and corrected for its size", "program": "Our DFT code, after the semilocal runs in VASP 6.6.1, with our own scripts for the search, the relaxations and the size correction", "known_error": "As it's run here, against 45 measured levels of 3d metals on a site (19 in Si or Ge), this method was 0.18 eV off on average, or 16% of the gap (101% at worst), where guessing mid-gap is 24% off. Any that it didn't find in the gap (7) count as at its edge. That missed our pass mark, since it often mistook the change from one guest to another. As it's run here, 30 levels of 3d metals were 0.18 eV from measured ones on average, or 21% of their mean depth. Any that it didn't find in the gap (5) count as at its edge. The tests of the method as it's run here weren't blind: the calculation, and our rules for which values count, were refined after results on those cases had been seen, though nothing was fitted to them."}, "values": {"stable_charges": null, "transition_levels": null}}, "DD-RSH-CAM": {"method": {"name": "DD-RSH-CAM supercell at one k-point, with the atoms relaxed from where r²SCAN left them after a search in PBEsol, and also from where the other hybrid did, and corrected for its size", "program": "Our DFT code, after the semilocal runs in VASP 6.6.1, with our own scripts for the search, the relaxations and the size correction", "known_error": "As it's run here, against 42 measured levels of 3d metals on a site (19 in Si or Ge), this method was 0.23 eV off on average, or 19% of the gap (89% at worst), where guessing mid-gap is 24% off. Any that it didn't find in the gap (7) count as at its edge. That missed our pass mark, since it often mistook the change from one guest to another. It gave no value for 3 more. As it's run here, 27 levels of 3d metals were 0.44 eV from measured ones on average, or 51% of their mean depth. We count that as a miss. Any that it didn't find in the gap (7) count as at its edge. It gave no value for 3 more, which may be the harder ones. The tests of the method as it's run here weren't blind: the calculation, and our rules for which values count, were refined after results on those cases had been seen, though nothing was fitted to them."}, "values": {"stable_charges": null, "transition_levels": null}}}, "explaining_quantities": {"about": "These are for the first supercell, and the charges that came out stable, except those whose energy is only an estimate. Each functional relaxes from the last one's structure, and stops once it's predicted to gain under 8 meV more (16 in r²SCAN, after its first step), so distances may be a few hundredths of an Å off its own minimum, or still the last one's. One k-point can split bonds that should be equal, by as much as 6% for a soft centre in a narrow gap, and so a splitting of that size doesn't show a real distortion. A guest's move off its site may be false too. Orbitals are Kohn–Sham ones at the supercell's one k-point, which misses the band edges, and count from that functional's own valence-band top with no correction for the cell's charge, so they aren't transition levels. The nearest atoms needn't all be bonded.", "host_band_edges_on_r²SCAN's_structure_with_the_mean_potentials_aligned": {"r²SCAN": {"valence_band_top_eV": 0.0, "conduction_band_bottom_eV": 4.39}, "HSE06": {"conduction_band_bottom_eV": 4.54}}, "r²SCAN": {"moments_and_shares": "within VASP's atomic spheres", "nearest_atoms_of_the_replaced_atom_Å": {"O": [1.9, 1.9, 1.9, 1.9, 1.9, 1.9]}, "by_charge": {"+2": {"is_settled": false, "nearest_atoms_Å": {"O": [1.9, 1.9, 1.9, 1.9, 1.9, 1.9]}, "guest_off_its_site_Å": 0.0, "largest_move_of_a_host_atom_Å": 0.07, "the_cell's_moment_μB": 0, "highest_filled_orbital": {"eV": -0.15, "percent_on_the_guest": 0}, "lowest_empty_orbital": {"eV": 0.33, "percent_on_the_guest": 33}}, "+1": {"is_settled": false, "nearest_atoms_Å": {"O": [1.88, 1.88, 1.93, 1.93, 1.97, 1.97]}, "guest_off_its_site_Å": 0.0, "largest_move_of_a_host_atom_Å": 0.09, "the_cell's_moment_μB": 1, "moment_on_the_guest_μB": 0.55, "highest_filled_orbital": {"eV": -0.02, "percent_on_the_guest": 20}, "lowest_empty_orbital": {"eV": 0.28, "percent_on_the_guest": 30}}, "0": {"is_settled": false, "nearest_atoms_Å": {"O": [1.95, 1.95, 1.96, 1.96, 1.96, 1.96]}, "guest_off_its_site_Å": 0.0, "largest_move_of_a_host_atom_Å": 0.07, "the_cell's_moment_μB": 2, "moment_on_the_guest_μB": 0.99, "highest_filled_orbital": {"eV": 0.02, "percent_on_the_guest": 17}, "lowest_empty_orbital": {"eV": 1.54, "percent_on_the_guest": 57}}, "-1": {"is_settled": false, "nearest_atoms_Å": {"O": [1.97, 1.97, 1.98, 1.98, 2.1, 2.1]}, "guest_off_its_site_Å": 0.01, "largest_move_of_a_host_atom_Å": 0.22, "the_cell's_moment_μB": 1, "moment_on_the_guest_μB": 0.69, "highest_filled_orbital": {"eV": 1.9, "percent_on_the_guest": 70}, "lowest_empty_orbital": {"eV": 2.7, "percent_on_the_guest": 73}}, "-2": {"is_settled": false, "nearest_atoms_Å": {"O": [2.08, 2.08, 2.08, 2.09, 2.09, 2.1]}, "guest_off_its_site_Å": 0.01, "largest_move_of_a_host_atom_Å": 0.22, "the_cell's_moment_μB": 0, "highest_filled_orbital": {"eV": 3.65, "percent_on_the_guest": 85}, "lowest_empty_orbital": {"eV": 4.83, "percent_on_the_guest": 0}}}}, "HSE06": {"moments_and_shares": "Hirshfeld's and Voronoi's, in our DFT code", "nearest_atoms_of_the_replaced_atom_Å": {"O": [1.9, 1.9, 1.91, 1.91, 1.91, 1.91]}, "by_charge": {"+2": {"is_settled": false, "nearest_atoms_Å": {"O": [1.86, 1.86, 1.87, 1.87, 1.87, 1.87]}, "guest_off_its_site_Å": 0.0, "largest_move_of_a_host_atom_Å": 0.08, "the_cell's_moment_μB": 0, "highest_filled_orbital": {"eV": -0.14, "percent_on_the_guest": 0}, "lowest_empty_orbital": {"eV": 1.32, "percent_on_the_guest": 30}}, "+1": {"is_settled": false, "nearest_atoms_Å": {"O": [1.85, 1.85, 1.91, 1.91, 1.96, 1.96]}, "guest_off_its_site_Å": 0.0, "largest_move_of_a_host_atom_Å": 0.09, "the_cell's_moment_μB": 1, "moment_on_the_guest_μB": 0.59, "highest_filled_orbital": {"eV": -0.11, "percent_on_the_guest": 3}, "lowest_empty_orbital": {"eV": 1.14, "percent_on_the_guest": 28}}, "0": {"is_settled": false, "nearest_atoms_Å": {"O": [1.95, 1.95, 1.95, 1.95, 1.95, 1.95]}, "guest_off_its_site_Å": 0.0, "largest_move_of_a_host_atom_Å": 0.07, "the_cell's_moment_μB": 2, "moment_on_the_guest_μB": 1.11, "highest_filled_orbital": {"eV": -0.06, "percent_on_the_guest": 0}, "lowest_empty_orbital": {"eV": 2.91, "percent_on_the_guest": 55}}, "-1": {"is_settled": false, "nearest_atoms_Å": {"O": [1.97, 1.97, 1.99, 1.99, 2.1, 2.1]}, "guest_off_its_site_Å": 0.0, "largest_move_of_a_host_atom_Å": 0.22, "the_cell's_moment_μB": 1, "moment_on_the_guest_μB": 0.77, "highest_filled_orbital": {"eV": 1.0, "percent_on_the_guest": 45}, "lowest_empty_orbital": {"eV": 4.81, "percent_on_the_guest": 74}}, "-2": {"is_settled": false, "nearest_atoms_Å": {"O": [2.08, 2.09, 2.09, 2.09, 2.09, 2.1]}, "guest_off_its_site_Å": 0.01, "largest_move_of_a_host_atom_Å": 0.21, "the_cell's_moment_μB": 0, "highest_filled_orbital": {"eV": 3.17, "percent_on_the_guest": 77}, "lowest_empty_orbital": {"eV": 6.03, "percent_on_the_guest": 0}}}}, "DD-RSH-CAM": {"moments_and_shares": "Hirshfeld's and Voronoi's, in our DFT code", "nearest_atoms_of_the_replaced_atom_Å": {"O": [1.9, 1.9, 1.9, 1.9, 1.91, 1.91]}, "by_charge": {"+2": {"is_settled": false, "nearest_atoms_Å": {"O": [1.94, 1.95, 1.99, 2.02]}, "guest_off_its_site_Å": 0.04, "largest_move_of_a_host_atom_Å": 0.22, "the_cell's_moment_μB": 0, "moment_on_the_guest_μB": 1.35, "highest_filled_orbital": {"eV": -0.16, "percent_on_the_guest": 0}, "lowest_empty_orbital": {"eV": 2.53, "percent_on_the_guest": 1}}, "+1": {"is_settled": false, "nearest_atoms_Å": {"O": [1.93, 1.93, 1.93, 1.95, 2.04]}, "guest_off_its_site_Å": 0.03, "largest_move_of_a_host_atom_Å": 0.21, "the_cell's_moment_μB": 1, "moment_on_the_guest_μB": 1.35, "highest_filled_orbital": {"eV": -0.13, "percent_on_the_guest": 0}, "lowest_empty_orbital": {"eV": 2.56, "percent_on_the_guest": 1}}, "0": {"is_settled": false, "nearest_atoms_Å": {"O": [1.94, 1.94, 1.94, 1.94, 1.94, 1.94]}, "guest_off_its_site_Å": 0.0, "largest_move_of_a_host_atom_Å": 0.06, "the_cell's_moment_μB": 2, "moment_on_the_guest_μB": 1.36, "highest_filled_orbital": {"eV": -0.05, "percent_on_the_guest": 0}, "lowest_empty_orbital": {"eV": 5.14, "percent_on_the_guest": 65}}, "-1": {"is_settled": false, "nearest_atoms_Å": {"O": [1.98, 1.98, 2.0, 2.0, 2.09, 2.09]}, "guest_off_its_site_Å": 0.0, "largest_move_of_a_host_atom_Å": 0.21, "the_cell's_moment_μB": 1, "moment_on_the_guest_μB": 0.87, "highest_filled_orbital": {"eV": 0.34, "percent_on_the_guest": 22}, "lowest_empty_orbital": {"eV": 6.97, "percent_on_the_guest": 0}}, "-2": {"is_settled": false, "nearest_atoms_Å": {"O": [2.1, 2.1, 2.1, 2.1, 2.1, 2.11]}, "guest_off_its_site_Å": 0.0, "largest_move_of_a_host_atom_Å": 0.22, "the_cell's_moment_μB": 0, "highest_filled_orbital": {"eV": 2.31, "percent_on_the_guest": 70}, "lowest_empty_orbital": {"eV": 7.07, "percent_on_the_guest": 0}}}}}, "structure": {"host": {"relaxed_in": "r²SCAN", "relaxed_by": "our DFT code", "cell": {"a": 5.369, "c": 13.111}, "sites": [["La", "6a", 0, 0, 0.25], ["Al", "6b", 0, 0, 0], ["O", "18e", 0.47, 0, 0.25]], "starting_structure": "a measured one from the Crystallography Open Database"}, "defect_in_r²SCAN": {"supercell_vectors_Å": [[-5.369, 3.1, 8.74], [-5.369, -3.1, -8.74], [0.0, -6.199, 8.74]], "the_16_nearest_atoms_from_the_guest_by_charge_Å": {"+2, not settled": [["O", -1.22, 0.96, -1.09], ["O", -0.21, -1.53, -1.11], ["O", 1.22, -0.95, 1.09], ["O", 0.22, 1.53, 1.11], ["O", -1.44, -0.57, 1.1], ["O", 1.45, 0.58, -1.09], ["La", 0.0, 0.0, -3.29], ["La", 0.0, 0.01, 3.3], ["La", -2.71, -1.56, -1.1], ["La", 0.0, -3.14, 1.11], ["La", 2.72, -1.58, -1.1], ["La", -2.72, 1.58, 1.11], ["La", 0.01, 3.15, -1.09], ["La", 2.73, 1.57, 1.11], ["Al", -2.72, -1.58, 2.22], ["Al", -2.73, 1.57, -2.21]], "+1, not settled": [["O", -1.42, -0.56, 1.1], ["O", 1.42, 0.56, -1.1], ["O", -1.26, 0.97, -1.1], ["O", 1.26, -0.97, 1.1], ["O", -0.22, -1.59, -1.13], ["O", 0.22, 1.59, 1.13], ["La", -0.01, -0.01, -3.27], ["La", 0.01, 0.01, 3.27], ["La", -2.69, -1.56, -1.11], ["La", 0.0, 3.12, -1.09], ["La", 0.01, -3.12, 1.09], ["La", 2.7, 1.56, 1.11], ["La", 2.7, -1.58, -1.08], ["La", -2.7, 1.58, 1.09], ["Al", 2.72, -1.56, 2.21], ["Al", -2.72, 1.56, -2.21]], "0, not settled": [["O", -1.27, 0.98, -1.12], ["O", 1.27, -0.98, 1.12], ["O", 1.48, 0.6, -1.13], ["O", -1.48, -0.6, 1.13], ["O", -0.22, -1.59, -1.12], ["O", 0.22, 1.59, 1.12], ["La", 0.0, 0.0, 3.25], ["La", 0.0, 0.0, -3.25], ["La", 2.68, 1.54, 1.08], ["La", 2.68, -1.55, -1.08], ["La", -2.68, 1.55, 1.08], ["La", -2.69, -1.55, -1.09], ["La", 0.0, -3.1, 1.09], ["La", 0.0, 3.1, -1.09], ["Al", -2.7, -1.57, 2.2], ["Al", 2.71, -1.56, 2.2]], "-1, not settled": [["O", -1.29, 0.99, -1.11], ["O", 1.29, -0.98, 1.12], ["O", 1.49, 0.59, -1.17], ["O", -1.48, -0.58, 1.18], ["O", 0.27, 1.72, 1.17], ["O", -0.27, -1.72, -1.17], ["La", 0.01, 0.0, -3.21], ["La", -0.01, 0.02, 3.22], ["La", 0.01, -3.07, 1.06], ["La", -2.65, -1.54, -1.08], ["La", -0.01, 3.08, -1.06], ["La", 2.66, -1.54, -1.07], ["La", -2.66, 1.54, 1.08], ["La", 2.66, 1.55, 1.09], ["Al", -2.7, 1.56, -2.19], ["Al", 2.7, -1.55, 2.2]], "-2, not settled": [["O", -1.32, 1.09, -1.18], ["O", -0.28, -1.71, -1.16], ["O", -1.58, -0.59, 1.22], ["O", 1.61, 0.6, -1.2], ["O", 1.35, -1.06, 1.2], ["O", 0.29, 1.71, 1.18], ["La", 0.01, 0.0, -3.15], ["La", 0.01, 0.01, 3.16], ["La", -2.63, -1.52, -1.05], ["La", 0.02, -3.04, 1.06], ["La", -2.63, 1.53, 1.06], ["La", 0.01, 3.05, -1.05], ["La", 2.65, -1.52, -1.04], ["La", 2.64, 1.53, 1.07], ["Al", -2.72, 1.58, -2.21], ["Al", 0.01, -3.14, -2.21]]}}}, "notes": {"on all the methods": ["Charges from +2 to −4 were calculated, in a supercell of 80 atoms whose images lie 10.7 Å apart. There, at one mean-value k-point, away from Γ, VASP relaxed 24 defect structures with PBEsol, and then, with r²SCAN, the best at each charge that the defect held. A relaxation stops, often at its first step in the second functional, once it is predicted to gain under 4 meV more in the first or 8 meV in the second (16 after its first step), and that gain is counted. One that runs out of steps may have up to 50 meV left. The size correction (after Kumagai and Oba) uses a static permittivity of 26 to 29 by axis.", "Only the nearest neighbours are listed, so longer bonds may be left out.", "Every value leaves out spin–orbit coupling, which in r²SCAN hardly changes the host's gap.", "The host was relaxed with its symmetry kept. On a coarser k-mesh that both codes took, VASP's gap with the supercell's PAW files differs from our DFT code's in HSE06 by +0.005 eV (+0.1%), and in DD-RSH-CAM by +0.012 eV (+0.2%).", "DD-RSH-CAM's share of exact exchange comes from the electronic permittivity in r²SCAN, and wasn't made self-consistent. Fitted to the screening in the random-phase approximation on r²SCAN's bands, its inverse range is 1.53 Å⁻¹.", "The search can miss a lower structure. In the quickest 59 settled defects of a random sample, twelve further random starting structures at each charge that they held lowered the least energy at some Fermi level by over 0.1 eV in 8, in r²SCAN's first supercell, and by up to 1.3 eV (26% of that gap). This record's search had no such random structures.", "To scale any error here, 0.1 eV is 1.9% of this crystal's gap in HSE06. The tests and other runs of ours that the methods' notes cite mostly used earlier builds of the programs."], "on r²SCAN": ["The band edges are HSE06's, by our DFT code, 5.3 eV apart, with the top placed by VASP. Aligned by the mean electrostatic potential, HSE06's valence-band top lies 0.78 eV below r²SCAN's, and its conduction-band bottom 0.14 eV above r²SCAN's, whose gap is 4.39 eV with the supercell's settings. Unless it is said below, a deep level stays put while those edges move, so its depth changes by that edge's shift.", "The defect's levels aren't settled, since at a charge of −2 and −4 a run didn't finish or didn't settle.", "The study goes on without counting those runs of the defect, so none of the numbers below is settled. That leaves no calculated state at a charge of −4, though one there may be stable. It may lie far lower, so any formation energy below may be far too high, and any charge beyond those that were calculated is a guess.", "At a charge of −2, it has 6 O at 2.09 Å, where Al had 6 O at 1.90 Å. At a charge of −1, with one unpaired electron and 69% of the atoms' spin on one Cu, it has 6 O at 1.97 to 2.10 Å, where Al had 6 O at 1.90 Å. At a charge of 0, with two unpaired electrons and 50% of the atoms' spin on one Cu, it has 6 O at 1.96 Å, where Al had 6 O at 1.90 Å. At a charge of +1, with one unpaired electron and 46% of the atoms' spin on one Cu, it has 6 O at 1.88 to 1.97 Å, where Al had 6 O at 1.90 Å. At a charge of +2, it has 6 O at 1.90 Å, where Al had 6 O at 1.90 Å.", "Formation energy, not settled: 0.59 eV with the Fermi level in mid-gap (−0.78 eV at the valence-band top and −3.23 eV at the conduction-band bottom), under the conditions of growth that favour the defect most, with chemical potentials, counted from the elements at 0 K, of −0.49 eV for Cu and −7.18 eV for Al, in equilibrium with O₂ gas at 1000 K and 1 bar, solid LaCu₂O₄ from the Materials Project and solid La₂CuO₄ from the Materials Project. Where the energy is below zero, the defect would form until it had moved the Fermi level.", "At a charge of 0 the defect can capture an electron from the conduction-band bottom, which frees 2.83 eV. Its luminescence isn't settled, since its levels aren't, so these numbers are only for information. The atoms then move, by 2.0 amu^½ Å in mass-weighted distance, and give 0.96 eV to phonons, so the emission peaks at 1.88 eV. Of that relaxation, 0.38 eV is the correction for the cell's size, mostly for the ions' polarisation beyond it. The motion and its forces are only those within the cell. By the forces that set off that motion, the phonons' mean energy is 79 meV, and so the Huang–Rhys factor is 12. That makes the band 0.65 eV wide at half its height in the cold, and 0.68 eV at 300 K. The two states' parabolas cross 0.92 eV up, which is the classical barrier to capture without light. Any error in HSE06's gap passes into these energies.", "At a charge of −2 and −4 at least one starting structure didn't settle, or moved atoms too far out for this cell, and is left out. Where Cu has a partly filled d or f shell, its levels are less sure, since r²SCAN misplaces such a shell. Much of the conduction-band bottom lies on La, whose 4f levels r²SCAN misplaces, so the defect's levels are less sure than usual.", "The chemical potentials rest on energies at 0 K in r²SCAN, by our DFT code, of the elements, the host and any competing phases, each relaxed within its symmetry and searched for lower magnetic states in small cells. Those phases were picked from lists of known and predicted crystals by earlier calculations and learned potentials' estimates, so one may have been missed. Unmeasured cells that seem to be only the host with a little of the guest weren't counted.", "The potentials depend on a compound of which our lists have no measured structure. If it isn't really so stable, the defect would usually cost less."], "on HSE06": ["The defect's levels aren't settled, since at a charge of −2 and −4 a run didn't finish or didn't settle. The study goes on without counting those runs of the defect, so none of the numbers below is settled. That leaves no calculated state at a charge of −4, though one there may be stable. It may lie far lower, so any formation energy below may be far too high, and any charge beyond those that were calculated is a guess.", "Our DFT code then relaxed the perfect cell and seven of the defect's structures in HSE06, on the same lattice. The perfect cell's atoms moved by up to 0.03 Å, which gained 0.03 eV, and the defect's structures were given the same moves beforehand. The valence-band top and the gap of 5.48 eV are HSE06's by our DFT code for the crystal's own cell, whose atoms were relaxed likewise, but on a k-mesh and with its symmetry kept. That widened the gap by 0.16 eV.", "At each structure's end our DFT code searched for a lower electronic state, with the net spin free. The atoms were held in that search, so it can miss a state that is lower only once they have moved. For the states that count it found none more than 0.03 eV lower.", "At a charge of +2 the defect was also relaxed from the structure and spin that it has in DD-RSH-CAM, which gave no clearly lower state that it holds tightly. At a charge of +1 the defect was also relaxed from the structure and spin that it has in DD-RSH-CAM, which gave no clearly lower state that it holds tightly.", "At a charge of −2, it has 6 O at 2.09 Å, where Al had 6 O at 1.91 Å. At a charge of −1, with one unpaired electron and 75% of the atoms' spin on one Cu, it has 6 O at 1.97 to 2.10 Å, where Al had 6 O at 1.91 Å. At a charge of 0, with two unpaired electrons and 55% of the atoms' spin on one Cu, it has 6 O at 1.95 Å, where Al had 6 O at 1.91 Å. At a charge of +1, with one unpaired electron and 48% of the atoms' spin on one Cu, it has 6 O at 1.85 to 1.96 Å, where Al had 6 O at 1.91 Å. At a charge of +2, it has 6 O at 1.87 Å, where Al had 6 O at 1.91 Å.", "The defect's own relaxation in HSE06 gained 0.11 eV at +2, 0.05 eV at +1, 0.01 eV at 0, 0.02 eV at −1 and 0.01 eV at −2.", "At a charge of 0 the defect can capture an electron from the conduction-band bottom, which frees 3.56 eV. Its luminescence isn't settled, since its levels aren't, so these numbers are only for information. The atoms then move, by 2.1 amu^½ Å in mass-weighted distance, and give 1.12 eV to phonons, so the emission peaks at 2.44 eV. Of that relaxation, 0.40 eV is the correction for the cell's size, mostly for the ions' polarisation beyond it. The motion and its forces are only those within the cell. By the forces that set off that motion, the phonons' mean energy is 81 meV, and so the Huang–Rhys factor is 14. That makes the band 0.71 eV wide at half its height in the cold, and 0.74 eV at 300 K. The two states' parabolas cross 1.3 eV up, which is the classical barrier to capture without light. Any error in HSE06's gap passes into these energies.", "At a charge of −2 and −4 at least one starting structure didn't settle, or moved atoms too far out for this cell, and is left out. Where Cu has a partly filled d or f shell, its levels are less sure, since its starting structures and spins come from semilocal functionals, and a hybrid too can misplace such a shell. Much of the conduction-band bottom lies on La, whose 4f levels r²SCAN misplaces, so the defect's levels are less sure than usual. That near the valence-band top, and at so high a charge, (+2/+1) may not lie in the gap at all, given the error of the correction for the cell's size."], "on DD-RSH-CAM": ["The defect's levels aren't settled, since at a charge of −2 and −4 a run didn't finish or didn't settle. The study goes on without counting those runs of the defect, so none of the numbers below is settled. That leaves no calculated state at a charge of −4, though one there may be stable. It may lie far lower, so any formation energy below may be far too high, and any charge beyond those that were calculated is a guess.", "Our DFT code then relaxed the perfect cell and seven of the defect's structures in DD-RSH-CAM, on the same lattice. The perfect cell's atoms moved by up to 0.02 Å, which gained 0.02 eV, and the defect's structures were given the same moves beforehand. The valence-band top and the gap of 6.42 eV are DD-RSH-CAM's by our DFT code for the crystal's own cell, whose atoms were relaxed likewise, but on a k-mesh and with its symmetry kept. That widened the gap by 0.10 eV. DD-RSH-CAM's share of exact exchange falls from 100% at short range to 23% at long range, which is the inverse of the crystal's electronic permittivity, and is half way between at 0.3 Å.", "At each structure's end our DFT code searched for a lower electronic state, with the net spin free. The atoms were held in that search, so it can miss a state that is lower only once they have moved. At a charge of +2 the state that counts is that search's, with opposed moments and no net spin, and lies 1.64 eV below the state with no net spin from which the search began, which is part of its gain on relaxing.", "At a charge of +2 the defect was also relaxed from the structure and spin that it has in HSE06, which gave no clearly lower state that it holds tightly. At a charge of +1 the defect was also relaxed from the structure and spin that it has in HSE06, which gave no clearly lower state that it holds tightly.", "That puts (+2/+1) 4.60 eV, (+1/0) 4.49 eV, (0/−1) 2.83 eV and (−1/−2) 1.16 eV below HSE06's conduction-band bottom.", "At a charge of −2, it has 6 O at 2.10 Å, where Al had 6 O at 1.90 Å. At a charge of −1, with one unpaired electron and 85% of the atoms' spin on one Cu, it has 6 O at 1.98 to 2.09 Å, where Al had 6 O at 1.90 Å. At a charge of 0, with two unpaired electrons and 66% of the atoms' spin on one Cu, it has 6 O at 1.94 Å, where Al had 6 O at 1.90 Å.", "The defect's own relaxation in DD-RSH-CAM gained 1.86 eV at +2, 0.49 eV at +1, 0.04 eV at 0, 0.03 eV at −1 and 0.03 eV at −2.", "At a charge of 0 the defect can capture an electron from the conduction-band bottom, which frees 4.13 eV. Its luminescence isn't settled, since its levels aren't, so these numbers are only for information. The atoms then move, by 2.1 amu^½ Å in mass-weighted distance, and give 1.32 eV to phonons, so the emission peaks at 2.82 eV. Of that relaxation, 0.42 eV is the correction for the cell's size, mostly for the ions' polarisation beyond it. The motion and its forces are only those within the cell. By the forces that set off that motion, the phonons' mean energy is 84 meV, and so the Huang–Rhys factor is 16. That makes the band 0.78 eV wide at half its height in the cold, and 0.81 eV at 300 K. The two states' parabolas cross 1.5 eV up, which is the classical barrier to capture without light. Any error in DD-RSH-CAM's gap passes into these energies.", "At a charge of −2 and −4 at least one starting structure didn't settle, or moved atoms too far out for this cell, and is left out. Where Cu has a partly filled d or f shell, its levels are less sure, since its starting structures and spins come from semilocal functionals, and a hybrid too can misplace such a shell. Much of the conduction-band bottom lies on La, whose 4f levels r²SCAN misplaces, so the defect's levels are less sure than usual."]}, "run_times": ["HSE06 single point, with a search for lower states, in our DFT code, 2 runs (80 atoms): 240 to 2,604 s each on 8 vCPUs (AMD EPYC, Intel Xeon).", "HSE06 relaxation, with a search for lower states, in our DFT code, 8 runs (80 atoms): 300 to 2,479 s each on 8 vCPUs (AMD EPYC, Intel Xeon).", "HSE06 band edges of the host in our DFT code (10 atoms): 9 s on 16 vCPUs (AMD EPYC).", "HSE06 relaxation of the host's own cell in our DFT code (10 atoms): 35 s on 8 vCPUs (Intel Xeon).", "HSE06 band edges of the host in our DFT code (10 atoms): 36 s on 8 vCPUs (Intel Xeon).", "DD-RSH-CAM single point, with a search for lower states, in our DFT code, 2 runs (80 atoms): 349 to 5,946 s each on 8 vCPUs (AMD EPYC, Intel Xeon).", "DD-RSH-CAM relaxation, with a search for lower states, in our DFT code, 8 runs (80 atoms): 354 to 16,036 s each on 8 vCPUs (AMD EPYC, Intel Xeon).", "DD-RSH-CAM band edges of the host in our DFT code (10 atoms): 19 s on 16 vCPUs (AMD EPYC).", "DD-RSH-CAM relaxation of the host's own cell in our DFT code (10 atoms): 54 s on 8 vCPUs (Intel Xeon).", "DD-RSH-CAM band edges of the host in our DFT code (10 atoms): 38 s on 8 vCPUs (AMD EPYC)."]}